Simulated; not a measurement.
{"material": "amorphous SiO₂/largely crystalline HfO₂ with an oxide layer of 50% Ba and 50% Te", "family": "dipole layers between amorphous silica and largely crystalline hafnia", "design": {"dopant": "Te", "codopant": "Ba", "share": 50}, "added_cations_1e14_per_cm2": {"Ba": 3.63, "Te": 3.63}, "method": "Learned potentials made this structure. NEP89 quenched the two films, and PET-MAD relaxed them, and then, with every mass set to 25 u, melted the middle of the stack at 5000 K, held it at 3200 K for 4.5 ps, cooled it to 1400 K in 9 ps and then to 100 K, and relaxed it. r²SCAN at 500 eV (PAW, Γ point, dipole correction) then relaxed it for up to 12 steps, towards 0.12 eV/Å. Atoms tagged 0 stayed where the potentials put them, and those tagged 2 moved as one body. The undoped stacks' and crystalline oxides' values were calculated beforehand in the DFT code, with the same PAW files. A threshold shift is the vacuum step of a blank, which is the same stack with a layer of HfO₂, less this stack's.", "check_against_measurements": "This method missed its check: for six elements, differences between mean shifts were 0.32 V off, where 0.25 was allowed and predicting no change gives 0.44. That supports a large change's direction, and not its size. The other quantities are unchecked. No measured shift was compared for Ba. No measured shift was compared for Te.", "limits": "There is no silicon channel, gate metal or fixed charge, and the layer was put at the interface by hand. The potentials have no explicit long-range electrostatics. PET-MAD's energies favour large dipoles more than r²SCAN's do, so it probably exaggerates differences between layers. The slab's free faces can set its gap. The melt's height is fixed by an assumed volume for each oxide, which the added thickness mostly repeats.", "note": "This is one small glass. Its step scatters from glass to glass by 0.6 to 1.2 V, depending on the layer, so only the mean of many is a prediction. A state's shares are as the DFT code divides it among the atoms, and another division would give other shares.", "zero_of_the_shifts": "The blank only adds HfO₂ to HfO₂, which should shift nothing, yet its vacuum step lies 0.26 ± 0.05 V from that of the stack with no layer, for an unknown cause. So the zero of these shifts is unsure by about that much, and those from the blank were mostly more negative than the measured ones.", "threshold_shift_of_all_cells_V": {"mean": -1.042, "standard_error": 0.08, "cells": 127, "mean_from_the_stack_with_no_layer": -0.766}, "r2SCAN": {"vacuum_step_hafnia_less_silica_eV": 0.102, "slab_gap_eV": 3.733, "highest_filled_state_shares": {"O": 0.95, "Si": 0.0, "Hf": 0.05, "Te": 0.0, "Ba": 0.0}, "lowest_empty_state_shares": {"O": 0.45, "Si": 0.01, "Hf": 0.05, "Te": 0.47, "Ba": 0.02}, "threshold_shift_V": -1.695, "largest_force_left_eV_per_angstrom": 0.601, "dopants": {"Ba": {"effective_coordination_number": 6.1, "oxygen_bond_angstrom": 2.722, "share_of_its_oxygens_on_Si": 0.14, "share_of_its_oxygens_on_Hf": 0.59}, "Te": {"effective_coordination_number": 2.97, "oxygen_bond_angstrom": 1.873, "share_of_its_oxygens_on_Si": 0.08, "share_of_its_oxygens_on_Hf": 0.42}}, "Si_O_Si_bridges": 48, "oxygens_on_one_Si": 1, "O_O_bonds": 0}, "structure_from_the_learned_potentials": {"cell_angstrom": [10.5, 10.5, 30.0], "elements": "O O O Si O O Si O O Si Si Si O O Si Si O Si O Si O Si Si Si O O Si O Si O O O Si Si O O Si O O Si O O Si O O O O O O O O O O Si O Si Si O O Si O O O O O O O O Si O O O O O O O Hf Hf Hf Hf Hf Hf O Hf O Hf O O O O Hf O Hf O O O Hf O O Hf O O O O O O Hf Hf O O O O Hf Hf O O O O O O O O O O Hf O O O O O Hf Hf Hf Hf O Hf O Hf O O O O O Hf O O O Te Ba O O Ba Te Ba O O O O O O O Te Te Ba", "tags": "10010000100000111011110111110010001010000100001011110011000110000111010121122221211111121222112222112211111121212121211121222121221122221212122111111111111111111111", "positions_angstrom": [[1.16, 10.092, 12.737], [1.394, 6.51, 7.491], [8.62, 4.161, 5.234], [0.585, 6.377, 10.981], [8.257, 10.079, 8.774], [5.277, 7.773, 5.706], [3.845, 8.242, 6.274], [9.301, 0.424, 6.672], [4.959, 8.368, 10.221], [4.896, 7.31, 8.984], [1.675, 0.043, 8.86], [8.517, 4.153, 8.362], [9.757, 8.275, 7.405], [2.667, 0.768, 7.823], [8.394, 9.974, 10.39], [7.046, 2.285, 11.133], [5.681, 2.138, 12.061], [6.628, 7.547, 6.56], [4.405, 5.904, 9.676], [2.531, 0.026, 11.939], [4.043, 2.139, 9.978], [7.693, 7.878, 12.531], [4.367, 3.67, 6.277], [4.705, 8.252, 11.82], [9.974, 9.838, 10.813], [10.054, 5.264, 11.577], [8.461, 5.03, 11.291], [0.743, 7.66, 11.963], [2.022, 5.938, 6.109], [6.277, 7.185, 8.127], [7.724, 8.64, 10.991], [3.202, 4.806, 6.142], [3.911, 0.792, 6.812], [8.727, 9.536, 7.323], [6.518, 2.621, 9.624], [3.847, 7.892, 7.878], [10.473, 9.081, 12.169], [3.892, 2.138, 5.854], [4.679, 3.568, 7.866], [0.535, 7.675, 8.212], [0.061, 2.708, 6.403], [7.912, 3.538, 11.749], [7.195, 4.681, 5.904], [7.486, 8.92, 6.492], [1.434, 8.998, 8.456], [0.747, 5.16, 5.392], [5.174, 7.938, 15.539], [3.81, 9.864, 6.031], [0.037, 6.988, 9.593], [7.808, 0.855, 11.094], [6.052, 8.384, 12.718], [3.104, 1.523, 12.344], [7.202, 4.192, 7.442], [10.064, 4.243, 6.054], [7.709, 6.28, 11.997], [3.607, 5.584, 11.07], [5.148, 2.332, 8.795], [7.341, 6.294, 5.843], [0.371, 0.977, 8.658], [4.156, 2.502, 11.549], [2.242, 0.033, 10.364], [2.702, 7.331, 5.519], [9.688, 4.899, 7.505], [8.979, 2.593, 8.479], [5.714, 4.137, 5.426], [2.018, 5.657, 10.818], [3.923, 4.112, 11.704], [8.252, 4.992, 9.696], [9.943, 1.676, 7.527], [4.057, 6.769, 12.108], [5.21, 1.019, 7.808], [3.717, 9.458, 12.306], [9.968, 0.839, 24.766], [1.35, 9.536, 19.113], [9.934, 1.841, 20.818], [1.219, 3.232, 22.75], [2.972, 4.65, 23.231], [1.219, 1.987, 24.338], [8.225, 7.232, 24.341], [9.997, 5.61, 19.426], [6.471, 4.651, 23.231], [8.179, 2.908, 20.59], [10.066, 0.022, 17.213], [8.228, 8.201, 20.664], [2.954, 9.63, 21.134], [2.919, 0.37, 19.48], [8.338, 9.496, 19.128], [8.23, 8.481, 22.758], [4.716, 6.888, 18.992], [1.221, 5.76, 22.951], [9.972, 9.896, 23.244], [1.223, 8.481, 22.758], [1.204, 2.955, 20.637], [1.197, 6.839, 19.097], [9.975, 8.528, 24.72], [2.97, 8.53, 24.714], [8.22, 1.985, 24.336], [2.969, 3.282, 24.706], [8.119, 4.303, 19.11], [6.435, 5.681, 19.421], [9.97, 3.281, 24.711], [4.72, 0.511, 22.947], [10.024, 9.632, 21.053], [9.96, 7.077, 20.888], [6.399, 1.84, 20.616], [8.2, 6.814, 19.053], [4.732, 8.255, 20.631], [2.939, 5.627, 19.386], [4.722, 5.764, 22.943], [1.227, 4.334, 19.207], [6.468, 3.281, 24.702], [3.003, 4.392, 21.072], [2.969, 9.898, 23.24], [6.603, 0.212, 19.088], [2.975, 6.087, 24.759], [6.437, 4.397, 21.075], [8.223, 0.508, 22.952], [9.934, 4.355, 21.07], [3.044, 1.859, 20.856], [1.247, 1.559, 19.11], [2.97, 0.841, 24.762], [10.487, 2.704, 16.149], [1.218, 0.509, 22.953], [4.718, 3.238, 22.748], [6.47, 9.899, 23.239], [8.278, 1.562, 18.931], [6.472, 6.088, 24.758], [4.743, 4.375, 19.074], [8.226, 3.232, 22.75], [8.223, 5.761, 22.947], [10.026, 0.38, 19.324], [4.748, 3.032, 20.614], [4.719, 1.987, 24.332], [4.724, 7.234, 24.337], [9.971, 6.086, 24.763], [9.972, 4.647, 23.236], [10.012, 5.478, 17.277], [1.222, 7.233, 24.342], [6.503, 9.576, 21.01], [6.473, 8.53, 24.711], [4.616, 1.752, 18.783], [4.722, 8.486, 22.755], [6.468, 0.841, 24.76], [1.217, 8.211, 20.648], [9.129, 8.72, 13.04], [3.088, 0.572, 17.064], [4.613, 9.654, 19.163], [10.364, 0.947, 15.571], [6.167, 0.033, 14.811], [0.913, 7.438, 15.916], [7.615, 7.385, 14.292], [8.751, 8.146, 16.797], [6.06, 6.417, 14.953], [3.167, 8.386, 17.046], [6.569, 10.319, 17.219], [2.99, 7.106, 20.838], [6.452, 7.055, 20.882], [5.279, 2.277, 15.969], [6.867, 5.828, 16.543], [2.667, 5.632, 17.2], [8.559, 1.007, 15.037], [3.812, 2.326, 17.098], [1.053, 5.594, 16.162], [7.995, 3.216, 16.744]]}, "structure_after_r2SCAN": {"cell_angstrom": [10.5, 10.5, 30.0], "elements": "O O O Si O O Si O O Si Si Si O O Si Si O Si O Si O Si Si Si O O Si O Si O O O Si Si O O Si O O Si O O Si O O O O O O O O O O Si O Si Si O O Si O O O O O O O O Si O O O O O O O Hf Hf Hf Hf Hf Hf O Hf O Hf O O O O Hf O Hf O O O Hf O O Hf O O O O O O Hf Hf O O O O Hf Hf O O O O O O O O O O Hf O O O O O Hf Hf Hf Hf O Hf O Hf O O O O O Hf O O O Te Ba O O Ba Te Ba O O O O O O O Te Te Ba", "tags": "10010000100000111011110111110010001010000100001011110011000110000111010121122221211111121222112222112211111121212121211121222121221122221212122111111111111111111111", "positions_angstrom": [[1.186, 10.092, 12.714], [1.394, 6.51, 7.491], [8.62, 4.161, 5.234], [0.611, 6.358, 10.954], [8.257, 10.079, 8.774], [5.277, 7.773, 5.706], [3.845, 8.242, 6.274], [9.301, 0.424, 6.672], [4.946, 8.385, 10.198], [4.896, 7.31, 8.984], [1.675, 0.043, 8.86], [8.517, 4.153, 8.362], [9.757, 8.275, 7.405], [2.667, 0.768, 7.823], [8.428, 9.985, 10.391], [7.077, 2.291, 11.109], [5.706, 2.119, 12.03], [6.628, 7.547, 6.56], [4.416, 5.904, 9.666], [2.546, 0.043, 11.926], [4.047, 2.155, 9.975], [7.7, 7.89, 12.518], [4.367, 3.67, 6.277], [4.7, 8.266, 11.798], [10.009, 9.803, 10.786], [10.065, 5.26, 11.541], [8.468, 5.045, 11.279], [0.813, 7.654, 11.905], [2.022, 5.938, 6.109], [6.277, 7.185, 8.127], [7.723, 8.676, 10.992], [3.202, 4.806, 6.142], [3.911, 0.792, 6.812], [8.727, 9.536, 7.323], [6.526, 2.617, 9.606], [3.847, 7.892, 7.878], [10.522, 9.056, 12.15], [3.892, 2.138, 5.854], [4.679, 3.568, 7.866], [0.535, 7.675, 8.212], [0.061, 2.708, 6.403], [7.918, 3.552, 11.726], [7.195, 4.681, 5.904], [7.486, 8.92, 6.492], [1.434, 8.998, 8.456], [0.747, 5.16, 5.392], [5.456, 8.675, 15.464], [3.81, 9.864, 6.031], [0.04, 6.966, 9.573], [7.87, 0.885, 11.069], [6.045, 8.383, 12.675], [3.124, 1.54, 12.338], [7.202, 4.192, 7.442], [10.064, 4.243, 6.054], [7.724, 6.299, 11.962], [3.619, 5.585, 11.061], [5.148, 2.332, 8.795], [7.341, 6.294, 5.843], [0.371, 0.977, 8.658], [4.178, 2.517, 11.544], [2.258, 0.049, 10.352], [2.702, 7.331, 5.519], [9.688, 4.899, 7.505], [8.979, 2.593, 8.479], [5.714, 4.137, 5.426], [2.032, 5.616, 10.789], [3.97, 4.125, 11.701], [8.248, 4.999, 9.682], [9.943, 1.676, 7.527], [4.027, 6.793, 12.082], [5.21, 1.019, 7.808], [3.73, 9.48, 12.287], [10.184, 1.566, 24.197], [1.583, 10.301, 18.557], [10.198, 2.579, 20.276], [1.435, 3.96, 22.181], [3.187, 5.377, 22.662], [1.434, 2.714, 23.769], [8.44, 7.959, 23.772], [10.203, 6.353, 18.856], [6.686, 5.378, 22.662], [8.422, 3.685, 20.035], [10.298, 0.724, 16.63], [8.445, 8.942, 20.08], [3.171, 10.364, 20.567], [3.142, 1.146, 18.974], [8.506, 10.24, 18.51], [8.446, 9.208, 22.19], [4.861, 7.693, 18.429], [1.436, 6.487, 22.382], [10.187, 10.623, 22.675], [1.438, 9.209, 22.189], [1.424, 3.709, 20.072], [1.417, 7.632, 18.493], [10.19, 9.255, 24.151], [3.186, 9.257, 24.145], [8.436, 2.712, 23.767], [3.184, 4.01, 24.137], [8.371, 5.045, 18.543], [6.647, 6.429, 18.776], [10.185, 4.008, 24.142], [4.935, 1.239, 22.378], [10.22, 10.368, 20.457], [10.188, 7.807, 20.326], [6.554, 2.608, 19.926], [8.474, 7.575, 18.476], [4.942, 9.01, 20.056], [3.158, 6.405, 18.83], [4.938, 6.491, 22.374], [1.445, 5.099, 18.629], [6.683, 4.008, 24.133], [3.205, 5.138, 20.497], [3.184, 10.625, 22.671], [6.842, 0.994, 18.624], [3.191, 6.814, 24.19], [6.655, 5.121, 20.487], [8.438, 1.235, 22.383], [10.143, 5.084, 20.495], [3.239, 2.589, 20.372], [1.483, 2.328, 18.516], [3.185, 1.569, 24.193], [10.314, 3.402, 15.48], [1.434, 1.237, 22.384], [4.933, 3.965, 22.178], [6.685, 10.626, 22.67], [8.554, 2.306, 18.456], [6.687, 6.815, 24.189], [4.927, 5.18, 18.526], [8.442, 3.96, 22.181], [8.438, 6.488, 22.378], [10.263, 1.137, 18.774], [4.914, 3.829, 20.043], [4.934, 2.715, 23.763], [4.939, 7.961, 23.768], [10.186, 6.813, 24.194], [10.187, 5.375, 22.666], [10.266, 6.292, 16.707], [1.438, 7.96, 23.773], [6.735, 10.323, 20.483], [6.688, 9.257, 24.142], [4.514, 2.651, 18.16], [4.937, 9.213, 22.186], [6.683, 1.568, 24.191], [1.425, 8.951, 20.09], [9.185, 8.679, 13.007], [3.303, 1.262, 16.312], [4.872, 10.497, 18.636], [10.453, 1.64, 14.975], [6.104, 0.71, 14.533], [1.11, 8.052, 15.159], [7.601, 7.426, 14.231], [9.068, 8.794, 16.208], [5.927, 6.963, 15.05], [3.064, 9.171, 16.544], [6.688, 11.629, 16.735], [3.185, 7.847, 20.296], [6.667, 7.826, 20.239], [5.226, 3.17, 15.338], [6.795, 6.388, 16.588], [2.891, 6.401, 16.587], [8.692, 1.291, 14.444], [3.752, 3.081, 16.441], [1.273, 6.245, 15.576], [7.879, 3.677, 16.286]]}, "run_times": ["melt and quench of 2 cells with the learned potential PET-MAD, 64 runs (164 atoms): 2,436 to 5,922 s each on 4 vCPUs (AMD EPYC, Intel Xeon).", "r²SCAN relaxation, 127 runs (164 atoms): 134 to 1,048 s each on 16 vCPUs (AMD EPYC, Intel Xeon).", "HSE06 single point, 4 runs (164 atoms): 400 to 877 s each on 16 vCPUs (AMD EPYC, Intel Xeon)."]}